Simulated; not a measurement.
{"formula": "Mg3Al2", "space_group": "Cmmm", "property": "electric field gradients and quadrupole couplings", "method": {"name": "r²SCAN", "program": "dft", "known_error": "In our tests on 74 crystals, 83 quadrupole couplings of various elements lay typically 10% from the measured ones, and within 25% four times in five, though small ones can be far off."}, "notes": ["The gradients are for atoms at rest. Vzz is the tensor's principal value of largest size. A coupling is the size of eQVzz/h, for the isotope's tabulated quadrupole moment Q (Stone, IAEA, INDC(NDS)-0833, 2021). A site's number counts its element's sites in the structure's order."], "caution": "Some of these results are doubtful; see the notes after them.", "values": {"sites": {"Mg1": {"Vzz_1e21_V_per_m2": -0.69, "asymmetry": 0.14, "isotope": "25Mg", "quadrupole_coupling_size_MHz": 3.32, "highest_NQR_line_MHz": 0.992}, "Mg2": {"Vzz_1e21_V_per_m2": -0.12, "asymmetry": 0.13, "isotope": "25Mg", "quadrupole_coupling_size_MHz": 0.566, "highest_NQR_line_MHz": 0.169}, "Al": {"Vzz_1e21_V_per_m2": 1.4, "asymmetry": 0.54, "Vzz_axis": "along c", "isotope": "27Al", "quadrupole_coupling_size_MHz": 4.97, "highest_NQR_line_MHz": 1.42}}}, "structure": {"cell": {"a": 4.617, "b": 14.255, "c": 3.046}, "sites": [["Mg", "2a", 0, 0, 0], ["Mg", "4j", 0, 0.3845, 0.5], ["Al", "4i", 0, 0.201, 0]], "relaxed_in": "r²SCAN", "starting_structure": "a calculated one from the Open Quantum Materials Database"}, "ground_state": {"method": "r²SCAN", "program": "dft", "energy_above_hull_meV_per_atom": 59, "magnetic_order": "none"}, "notes_on_the_results": {"notes": ["By Löwdin's projections, Al's p orbital along the axis of Vzz holds 0.81 electrons, and the two across it 1.00 each on average. These counts move charge from anions to cations, so they compare only between sites with like neighbours, and to about 0.03 electron. In our tests an imbalance of under 0.2 electron followed the gradient poorly.", "At Mg1 and Mg2, a coarser mesh of k-points may change the gradient by up to a quarter, or by 0.04 × 10²¹ V/m² where it is small.", "The remaining notes are on the crystal's structure and ground state.", "The crystal lies 59 meV per atom above another structure of this formula, one from OQMD in space group P4_132."]}, "run_times": {"this_property": ["r²SCAN single point with electric field gradients (5 atoms, 3,888 k-points): 5 s on 16 vCPUs (AMD EPYC).", "r²SCAN single point with electric field gradients (5 atoms, 1,950 k-points): 21 s on 4 vCPUs (Intel Xeon).", "r²SCAN single point (5 atoms, 864 k-points): 11 s on 4 vCPUs (Intel Xeon).", "Together these used 3.5 vCPU-minutes."]}}